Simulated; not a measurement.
{"formula": "MnCrO4", "space_group": "C2/m", "property": "Bader charges", "method": {"name": "r²SCAN+U (U = 1.7 eV on Mn and 1 eV on Cr), with Bader's analysis of the density", "program": "our DFT code", "known_error": "In our tests on over 100 crystals, our DFT code's and VASP's mean charges of an element differed by 0.01 e in the median, and by about 0.3 e at most, in perchlorates, where our DFT code's match a calculation with all the electrons."}, "notes": ["Sites are numbered by element in the order of the structure's list, and are given only where an element's atoms differ by 0.05 e or more.", "A Bader charge is not an oxidation state: in a salt it's usually smaller, and in an alloy it also counts how the atoms share the space.", "Our own script averages the atoms' charges, and gives any maximum of the density on a bond between two like atoms of a non-metal or metalloid to those atoms.", "The remaining notes are on the crystal's structure and ground state.", "In our tests on oxides of divalent Mn or Ni, the gap in r²SCAN with a U was mostly too narrow, by up to 1.8 eV.", "r²SCAN+U can choose the wrong magnetic order, or give one to a crystal that really has none."], "caution": "The crystal's structure or ground state is in some doubt; see the notes after the results.", "values": {"mean_charges_e": {"Mn": 1.68, "Cr": 2.21, "O": -0.97}, "charges_of_unlike_sites_e": {"O1": -1.15, "O2": -0.92, "O3": -1.05, "O4": -0.9, "O5": -0.9}, "mean_basin_volumes_Å3": {"Mn": 9.6, "Cr": 7.2, "O": 15.2}}, "structure": {"cell": {"a": 10.07, "b": 9.298, "c": 6.844, "beta": 103.63}, "sites": [["Mn", "4g", 0, 0.1857, 0], ["Mn", "4i", 0.2084, 0, 0.3697], ["Cr", "4h", 0, 0.255, 0.5], ["Cr", "4i", 0.274, 0, 0.911], ["O", "4i", 0.1439, 0, 0.0372], ["O", "4i", 0.2106, 0, 0.6698], ["O", "8j", 0.0447, 0.1561, 0.3193], ["O", "8j", 0.1313, 0.352, 0.6039], ["O", "8j", 0.1381, 0.3545, 0.0249]], "relaxed_in": "r²SCAN+U (U = 1.7 eV on Mn and 1 eV on Cr)", "starting_structure": "a calculated one from the Materials Project"}, "ground_state": {"method": "r²SCAN+U", "program": "our DFT code", "energy_above_hull_meV_per_atom": 85, "magnetic_order": "antiferromagnetic"}, "notes_on_the_results": {"notes": ["The remaining notes are on the crystal's structure and ground state.", "Another structure of this formula, one built by analogy with a form of MnMoO₄, in space group P2/c, lies 39 meV per atom below the crystal.", "Another structure of this formula, a measured one (COD 4336422) in space group Cmcm, lies 17 meV per atom below the crystal."]}, "run_times": {"this_property": ["Our DFT code, r²SCAN+U single point with Bader charges (48 atoms, 72 k-points, spin-polarised): 3.9 min on 16 vCPUs (Intel Xeon)."]}}